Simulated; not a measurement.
{"formula": "YPd3Al2", "space_group": "P6/mmm", "property": "electric field gradients and quadrupole couplings", "method": {"name": "r²SCAN", "program": "our DFT code", "known_error": "In our tests on 74 crystals, 83 quadrupole couplings of various elements lay typically 10% from the measured ones, and within 25% four times in five, though small ones can be far off."}, "notes": ["The gradients are for atoms at rest. Vzz is the tensor's principal value of largest size. A coupling is the size of eQVzz/h, for the isotope's tabulated quadrupole moment Q (Stone, IAEA, INDC(NDS)-0833, 2021).", "The gradient at Pd is what is left of large parts that cancel. In our repeats of gradients over 0.3 × 10²¹ V/m² that passed our other checks, our DFT code's and VASP's sizes differed by over a quarter at 3 of 36 sites of Pd and 12 of 55 of Pt."], "caution": "Some of these results are doubtful; see the notes after them.", "structure": {"cell": {"a": 5.544, "c": 3.924}, "sites": [["Y", "1a", 0, 0, 0], ["Pd", "3g", 0.5, 0, 0.5], ["Al", "2c", "1/3", "2/3", 0]], "relaxed_in": "r²SCAN", "starting_structure": "a calculated one from the Alexandria database"}, "values": {"sites": {"Y": {"Vzz_1e21_V_per_m2": 1.44, "asymmetry": 0.0}, "Pd": {"Vzz_1e21_V_per_m2": 6.04, "asymmetry": 0.74, "isotope": "105Pd", "quadrupole_coupling_size_MHz": 96.4, "highest_NQR_line_MHz": 26.6}, "Al": {"Vzz_1e21_V_per_m2": -2.53, "asymmetry": 0.0, "Vzz_axis": "along c", "isotope": "27Al", "quadrupole_coupling_size_MHz": 8.96, "highest_NQR_line_MHz": 2.69}}}, "ground_state": {"method": "r²SCAN", "program": "our DFT code", "energy_above_hull_meV_per_atom": 65, "magnetic_order": "none"}, "notes_on_the_results": {"notes": ["By Löwdin's projections, Al's p orbital along the axis of Vzz holds 0.84 electrons, and the two across it 0.75 each on average. These counts move charge from anions to cations, so they compare only between sites with like neighbours, and to about 0.03 electron. In our tests an imbalance of under 0.2 electron followed the gradient poorly.", "At Y and Pd, a coarser mesh of k-points may change the gradient by up to a quarter, or by 0.04 × 10²¹ V/m² where it is small.", "The remaining notes are on the crystal's structure and ground state.", "The crystal lies 65 meV per atom above another structure of this formula, one from OQMD in space group P6_3/mmc."]}, "run_times": {"this_property": ["Our DFT code, r²SCAN single point with electric field gradients, 2 runs (6 atoms): 13 s (2,304 k-points) and 19 s (4,725 k-points) on 4 vCPUs (Intel Xeon).", "Our DFT code, r²SCAN single point (6 atoms, 1,053 k-points): 10 s on 4 vCPUs (Intel Xeon).", "Together these used 2.8 vCPU-minutes."]}}